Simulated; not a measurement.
{"material": "amorphous InGaZnO₄", "defect": "Cd in place of Zn", "method": "These results are calculated by density functional theory, in the hybrid HSE06 unless a key names another functional. The film is modelled by 6 periodic cells, with no surface, which were chosen from 8 for a low energy and a wide gap. First the learned potential PET-MAD-S 1.6 quenched them from the melt at about 60 K/ps, with springs to keep hot anions from pairing. r²SCAN then aged each by keeping whichever of over 100 local disturbances lowered it, and r²SCAN+rVV10 relaxed it to zero stress. Plain r²SCAN then relaxed its atoms once more. Each site is a random Zn atom of a cell. The film only relaxes about the defect, and isn't melted or annealed with it, so an impurity that was there during growth may be bonded otherwise. Our plane-wave PAW DFT code relaxed each charge at fixed volume and spin, first in r²SCAN (500 eV) from distorted starts and from the neighbouring charges' structures, and then in HSE06 (450 eV) from the best of those, at the k-point (¼, ¼, ¼), with Γ too for the band edges. Spin–orbit coupling and zero-point motion are left out. Charged cells have Kumagai and Oba's correction, and vertical levels that of Gake et al., both in our own code, with the film's dielectric constants from perturbation theory in r²SCAN, at Γ in one to three of its cells.", "known_error": "In our tests, mostly on vacancies, H and main-group guests in oxides and nitrides, a site's thermodynamic level in HSE06 moved by 0.05 eV in VASP at the same structures (root mean square), by 0.2 in a cell four times as large, and by 0.2 with 60% more starts, which moved a mean of six sites by 0.1. Most hardly moved, and a few by 1 eV or more. Those starts moved HSE06's vertical levels by 0.4 eV, and formation energies in both HSE06 and r²SCAN by 0.2, apart from two sites in Si₃N₄. Where we compared them, HSE06's gaps of such cells lay from about 1.5 eV under measured ones (SiO₂ and AlN) to about 1 over (Nb₂O₅), so whether a level near an edge is in a real film's gap isn't settled.", "check_against_measurements": "In HSE06, eleven vertical levels in amorphous oxides were 0.9 eV from measured absorption, photoemission and detrapping energies (root mean square), which misses our bar of 0.6, though an absorption also has the attraction that these leave out. The error in a change was 1.2 eV, against 2.1 for predicting none. HSE06's thermodynamic levels in two silicate glasses failed against redox potentials in melts: under 80% of pairs were in order, and changes were worse than predicting none. A melt compensates each charge and these cells don't, and the errors follow the defect's charge, by about 1 eV for each unit.", "definitions": "A level is the Fermi level at which two relaxed charges are equal in energy, whatever barrier lies between them. A vertical level keeps the atoms of its first charge, and has no attraction between electron and hole. Each method's edges are its own highest filled and lowest empty levels of the same cell with nothing added. They can be tail states, and they and the film's own traps can lie on the miscoordinated atoms that a fast quench leaves. U is the level at which a charge gains an electron less that at which it loses one. It is given only at sites where every carrier is on or beside the defect, and the spin on the Cd changes in both steps with no bond between anions made or broken, so its mean needn't be the difference of the mean levels. A carrier counts as spread if under about half of it lies in a sphere of 15 atoms' volume. So small a cell can't hold a shallow, hydrogen-like state. A state with no unpaired electron is spin-restricted. Each method has its own state of each charge, which is the lowest that it found, except that one with a spread carrier has to be 0.7 eV lower to count, and one with a carrier trapped elsewhere 0.5 eV. Charges that weren't tried can be lower, as the film itself can trap further carriers. A bond is any contact within 0.45 Å of the covalent radii's sum that no third atom bridges at over 80°. Formation energies have the Fermi level at the method's own valence edge, and exchange atoms with hcp Cd and hcp Zn. They leave out what the glass itself gained, where undoing the defect shows a gain. If the Cd held all the change, its formal valence would be the charge plus 2.", "charges_tried": ["+1", "0", "−1"], "sites": 6, "levels": [{"charges": "+1/0", "above_valence_edge_in_hse06_ev": {"mean": 0.46, "standard_deviation": 0.2, "sites": 6}, "below_conduction_edge_in_hse06_ev": {"mean": 2.24, "standard_deviation": 0.22, "sites": 6}, "above_valence_edge_by_site_in_hse06_ev": [0.35, 0.15, 0.68, 0.64, 0.53, 0.39], "above_valence_edge_where_all_carriers_are_on_or_beside_the_defect_in_hse06_ev": {"mean": 0.35, "standard_deviation": 0.16, "sites": 4}, "above_valence_edge_in_r2scan_ev": {"mean": 0.0, "standard_deviation": 0.09, "sites": 5}, "notes_on_hse06": ["At 4 of the 6 sites the spin changes on the atoms beside the Cd, and hardly on the Cd itself.", "At 2 of the 6 sites a carrier lies mainly on the film's atoms beyond the defect's first neighbours at charge +1, in a trap that the film has anyway or that the defect made."]}, {"charges": "0/−1", "above_valence_edge_in_hse06_ev": null, "below_conduction_edge_in_hse06_ev": null, "above_valence_edge_by_site_in_hse06_ev": [null, null, null, null, null, null], "notes_on_hse06": ["At all 6 sites there is no value, as a carrier is spread over the cell at charge −1."]}], "vertical_levels": [{"from_charge": "+1", "to_charge": "0", "above_valence_edge_in_hse06_ev": {"mean": 1.67, "standard_deviation": 0.06, "sites": 4}, "below_conduction_edge_in_hse06_ev": {"mean": 0.99, "standard_deviation": 0.1, "sites": 4}, "above_valence_edge_by_site_in_hse06_ev": [1.7, 1.72, null, null, 1.58, 1.69], "notes_on_hse06": ["At 2 of the 6 sites there is no value, as a carrier lay away from the defect, the orbital nearest the gap wasn't the defect's, the changed state wasn't found on it, or a calculation failed. The mean leaves such sites out."]}, {"from_charge": "0", "to_charge": "+1", "above_valence_edge_in_hse06_ev": {"mean": -0.23, "sites": 1}, "below_conduction_edge_in_hse06_ev": {"mean": 2.73, "sites": 1}, "above_valence_edge_by_site_in_hse06_ev": [null, null, null, null, -0.23, null], "notes_on_hse06": ["At 5 of the 6 sites there is no value, as a carrier lay away from the defect, the orbital nearest the gap wasn't the defect's, the changed state wasn't found on it, or a calculation failed. The mean leaves such sites out.", "At 1 of the 6 sites it lies within the valence band."]}], "states_in_hse06": [{"charge": "+1", "sites_by_where_its_carriers_lie": {"on or beside the defect": 4, "some trapped elsewhere in the film": 2}, "sites_where_it_is_the_lowest_of_the_charges_tried_somewhere_in_the_gap": 6, "sites_by_unpaired_electrons": {"1": 6}, "sites_by_element_with_most_spin": {"O": 6}, "the_guests_spin_and_bonds_are_of": "the 4 of these sites with no carrier elsewhere", "spin_on_the_added_Cd_where_the_state_has_unpaired_electrons": {"mean": 0.01, "standard_deviation": 0.01, "sites": 4}, "bonds_of_the_added_Cd": {"O": {"mean_number": 4.8, "mean_length_angstrom": 2.22}, "Zn": {"mean_number": 0.2, "mean_length_angstrom": 2.8}}, "formation_energy_in_r2scan_ev": {"mean": 1.07, "standard_deviation": 0.28, "sites": 5}}, {"charge": "0", "sites_where_it_is_the_lowest_of_the_charges_tried_somewhere_in_the_gap": 6, "sites_by_unpaired_electrons": {"0": 6}, "bonds_of_the_added_Cd": {"O": {"mean_number": 4.7, "mean_length_angstrom": 2.23}, "Zn": {"mean_number": 0.2, "mean_length_angstrom": 2.84}}, "formation_energy_in_r2scan_ev": {"mean": 1.01, "standard_deviation": 0.28, "sites": 6}}, {"charge": "−1", "sites_by_where_its_carriers_lie": {"some spread over the cell": 6}, "sites_where_it_is_the_lowest_of_the_charges_tried_somewhere_in_the_gap": 0}], "film": {"cells": 6, "atoms_in_a_cell": {"Ga": 15, "In": 15, "O": 60, "Zn": 15}, "atoms_of_all_its_cells_by_number_of_bonds_in_r2scan": {"Ga": {"4": 48, "5": 37, "6": 5}, "In": {"5": 43, "6": 47}, "O": {"2": 1, "3": 147, "4": 210, "5": 2}, "Zn": {"3": 1, "4": 60, "5": 28, "6": 1}}, "density_in_r2scan_rvv10_g_per_cm3": 6.09, "static_dielectric_constant_in_r2scan": 12.78, "electronic_dielectric_constant_in_r2scan": 4.14, "gap_in_hse06_ev": 2.69, "gap_in_r2scan_ev": 1.5, "cells_found_to_trap_one_hole_stably_with_nothing_added_in_hse06": "6 of 6", "level_of_that_hole_above_valence_edge_in_hse06_ev": {"mean": 0.62, "standard_deviation": 0.11, "sites": 6}, "cells_found_to_trap_one_electron_stably_with_nothing_added_in_hse06": "0 of 6"}, "run_times": ["a batch of r²SCAN relaxations in our DFT code, 77 runs (105 atoms): 16 to 1,102 s each on 16 vCPUs (AMD EPYC).", "a batch of r²SCAN single points in our DFT code, 6 runs (105 atoms): 10 to 14 s each on 16 vCPUs (AMD EPYC).", "a batch of HSE06 relaxations in our DFT code, 36 runs (105 atoms): 66 to 2,540 s each on 16 vCPUs (AMD EPYC).", "a batch of HSE06 single points in our DFT code, 10 runs (105 atoms): 35 to 399 s each on 16 vCPUs (AMD EPYC)."]}